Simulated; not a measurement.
{"formula": "LiCoAs", "space_group": "P4/nmm", "property": "magnetocrystalline anisotropy and orbital moments", "method": {"name": "r²SCAN with spin–orbit coupling, in the projected form, by second variation, summed by tetrahedra", "program": "dft", "known_error": "On 20 ferromagnetic metals in our tests, given their measured structures and orders, it had the measured easy direction for 16 and the anisotropy constant within a factor of two for 10, but another order can reverse its sign. r²SCAN has no unique form for spins that can tilt. On 60 random magnets with small cells, in the DFT code but with smearing, older PAW data and coarser k-meshes, the spin–orbit part in its multicollinear form, which we trust less, differed from the projected form's by a median of 21%, and had the other sign for 6. In the projected form, second variation came within 10% of self-consistent runs for 56 of the 58 of those that had both."}, "notes": ["In the calculated order, spins are opposed in half of the Co–Co pairs at 2.67 Å and in all at 3.78 Å. The real crystal's pattern can be another.", "The anisotropy is for 0 K, and includes the dipolar energy. We haven't tested the orbital moments against measurements.", "The remaining notes are on the crystal's structure and ground state.", "r²SCAN can give a metal moments that are too large, or that the real one lacks, and can choose the wrong order."], "caution": "The crystal's structure or ground state is in some doubt; see the notes after the results.", "structure": {"origin_choice": 2, "cell": {"a": 3.782, "c": 6.019}, "sites": [["Li", "2c", 0.25, 0.25, 0.3297], ["Co", "2a", 0.75, 0.25, 0], ["As", "2c", 0.25, 0.25, 0.7755]], "relaxed_in": "r²SCAN", "starting_structure": "a calculated one from the Materials Project"}, "values": {"anisotropy_constant_MJ_per_m3": 0.66, "anisotropy_energy_meV_per_magnetic_atom": 0.18, "easy_axis": "[1 −1 0]", "hard_axis": "c", "direction_is_clear_of_the_k_point_error": true, "orbital_moments_μB": {"spins along [1 −1 0]": {"Co": 0.052}, "spins along [110]": {"Co": 0.033}}}, "ground_state": {"method": "r²SCAN", "program": "dft", "energy_above_hull_meV_per_atom": 0, "magnetic_order": "antiferromagnetic"}, "notes_on_the_results": {"notes": ["Spin–orbit coupling is added to the collinear state by second variation. In r²SCAN the spin moments within atomic spheres are Co ±0.86 μB.", "The easiest direction is [1 −1 0]. Spins along [110] cost 0.178 meV per magnetic atom more, and along c, the hardest, 0.202. The barrier between the first two is K = 0.66 MJ/m³, to within about 0.01 from the k-points and how they are summed. The order has less symmetry than the crystal, and these directions are for one of its domains.", "In meV per magnetic atom, the energy along [110] less that along [1 −1 0] is made of +0.170 from spin–orbit coupling in second variation with smearing, −0.001 from removing the smearing and +0.010 from the dipolar fields between the atoms (without a sample's shape). Half the change in each element's spin–orbit energy is Li +0.000, Co +0.200, As −0.034. That splits what two elements cause together equally between them, and would add up to the first part if second order were exact.", "Orbital moments are means over a site's atoms, projected on orthogonalised (Löwdin) atomic orbitals, in second variation, and positive where parallel to the atom's spin.", "The dipolar part is summed over the spin density of the run without spin–orbit coupling. It leaves out each atom's field on itself, taking an atom to be all the points that lie nearest to it. With touching spheres as the atoms, it would be +0.009 meV per magnetic atom, in place of +0.010.", "In its projected form, r²SCAN sees the spin density only along the direction that is being tested, so a tilt of the spins away from that direction has no exchange field.", "The finest k-mesh has 1,944 points. The directions' energies are summed on it by tetrahedra, which have no smearing but converge more slowly with the k-mesh. The density, the spin and orbital moments and the elements' shares have a Gaussian smearing of 0.1 eV. The PAW data and the cutoff, of 561 eV, are the defaults of the DFT code.", "The remaining notes are on the crystal's structure and ground state.", "In its magnetic order, a distortion strains the crystal by up to 1.2%, which is averaged out in the structure that is given."]}, "run_times": {"this_property": ["r²SCAN single point (12 atoms, 243 k-points, spin-polarised): 29 s on 4 vCPUs (Intel Xeon).", "NumPy and SciPy, dipolar sum over the spin density: 7 s on 4 vCPUs (Intel Xeon).", "r²SCAN single point with force-theorem magnetic anisotropy, continued from the converged state (12 atoms, 243 k-points, 1,944-point k-mesh for the non-self-consistent bands, spin-polarised): 7.2 min on 4 vCPUs (Intel Xeon).", "Together these used 31 vCPU-minutes."]}}